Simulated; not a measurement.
{"formula": "YZrPd6", "space_group": "P4/mmm", "property": "Bader charges", "method": {"name": "r²SCAN, with Bader's analysis of the density", "program": "our DFT code", "known_error": "In our tests on over 100 crystals, our DFT code's and VASP's mean charges of an element differed by 0.01 e in the median, and by about 0.3 e at most, in perchlorates, where our DFT code's match a calculation with all the electrons."}, "notes": ["Sites are numbered by element in the order of the structure's list, and are given only where an element's atoms differ by 0.05 e or more.", "A Bader charge is not an oxidation state: in a salt it's usually smaller, and in an alloy it also counts how the atoms share the space.", "Our own script averages the atoms' charges, and gives any maximum of the density on a bond between two like atoms of a non-metal or metalloid to those atoms.", "Electrons between the atoms, as in an electride, count as an atom's unless the density has a maximum there."], "structure": {"cell": {"a": 4.041, "c": 8.101}, "sites": [["Y", "1a", 0, 0, 0], ["Zr", "1b", 0, 0, 0.5], ["Pd", "1c", 0.5, 0.5, 0], ["Pd", "1d", 0.5, 0.5, 0.5], ["Pd", "4i", 0, 0.5, 0.2596]], "relaxed_in": "r²SCAN", "starting_structure": "a calculated one from the Alexandria database"}, "values": {"mean_charges_e": {"Y": 1.72, "Zr": 1.81, "Pd": -0.59}, "charges_of_unlike_sites_e": {"Pd1": -0.63, "Pd2": -0.55, "Pd3": -0.59}, "mean_basin_volumes_Å3": {"Y": 13.2, "Zr": 12.5, "Pd": 17.8}}, "ground_state": {"method": "r²SCAN", "program": "our DFT code", "energy_above_hull_meV_per_atom": 0, "magnetic_order": "none"}, "run_times": {"this_property": ["Our DFT code, r²SCAN single point with Bader charges (8 atoms, 648 k-points): 20 s on 4 vCPUs (AMD EPYC)."]}}